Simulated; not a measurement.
{"formula": "C17H15NO3", "space_group": "P-1", "property": "electric field gradients and quadrupole couplings", "method": {"name": "r²SCAN+rVV10", "program": "dft", "known_error": "In our tests on 74 crystals, 83 quadrupole couplings of various elements lay typically 10% from the measured ones, and within 25% four times in five, though small ones can be far off."}, "notes": ["The gradients are for atoms at rest. Vzz is the tensor's principal value of largest size. A coupling is the size of eQVzz/h, for the isotope's tabulated quadrupole moment Q (Stone, IAEA, INDC(NDS)-0833, 2021). A site's number counts its element's sites in the structure's order.", "Our tests had no ²H, and no ¹⁴N in a molecule. Where water or a CH₃, NH₃ or NH₄ group turns, a measured coupling is an average, and can be far smaller.", "The remaining notes are on the crystal's structure and ground state.", "In a crystal of molecules, the gap in r²SCAN+rVV10 was typically 35 to 45% narrower than by G₀W₀ in our tests."], "caution": "Some of these results are doubtful; see the notes after them.", "values": {"sites": {"C1": {"Vzz_1e21_V_per_m2": 3.49, "asymmetry": 0.11}, "C2": {"Vzz_1e21_V_per_m2": 2.55, "asymmetry": 0.2}, "C3": {"Vzz_1e21_V_per_m2": 3.25, "asymmetry": 0.11}, "C4": {"Vzz_1e21_V_per_m2": 1.93, "asymmetry": 0.75}, "C5": {"Vzz_1e21_V_per_m2": 2.84, "asymmetry": 0.12}, "C6": {"Vzz_1e21_V_per_m2": 3.24, "asymmetry": 0.08}, "C7": {"Vzz_1e21_V_per_m2": 3.39, "asymmetry": 0.17}, "C8": {"Vzz_1e21_V_per_m2": 3.5, "asymmetry": 0.24}, "C9": {"Vzz_1e21_V_per_m2": 2.62, "asymmetry": 0.39}, "C10": {"Vzz_1e21_V_per_m2": 3.18, "asymmetry": 0.32}, "C11": {"Vzz_1e21_V_per_m2": -2.7, "asymmetry": 0.1}, "C12": {"Vzz_1e21_V_per_m2": 2.74, "asymmetry": 0.34}, "C13": {"Vzz_1e21_V_per_m2": 3.35, "asymmetry": 0.16}, "C14": {"Vzz_1e21_V_per_m2": -2.82, "asymmetry": 0.35}, "C15": {"Vzz_1e21_V_per_m2": 2.72, "asymmetry": 0.31}, "C16": {"Vzz_1e21_V_per_m2": 3.59, "asymmetry": 0.87}, "C17": {"Vzz_1e21_V_per_m2": 0.61, "asymmetry": 0.19}, "H1": {"Vzz_1e21_V_per_m2": 2.84, "asymmetry": 0.02, "isotope": "2H", "quadrupole_coupling_size_MHz": 0.196, "highest_NQR_line_MHz": 0.148}, "H2": {"Vzz_1e21_V_per_m2": 2.87, "asymmetry": 0.07, "isotope": "2H", "quadrupole_coupling_size_MHz": 0.198, "highest_NQR_line_MHz": 0.152}, "H3": {"Vzz_1e21_V_per_m2": 2.85, "asymmetry": 0.05, "isotope": "2H", "quadrupole_coupling_size_MHz": 0.197, "highest_NQR_line_MHz": 0.15}, "H4": {"Vzz_1e21_V_per_m2": 2.8, "asymmetry": 0.05, "isotope": "2H", "quadrupole_coupling_size_MHz": 0.193, "highest_NQR_line_MHz": 0.148}, "H5": {"Vzz_1e21_V_per_m2": 2.89, "asymmetry": 0.05, "isotope": "2H", "quadrupole_coupling_size_MHz": 0.2, "highest_NQR_line_MHz": 0.152}, "H6": {"Vzz_1e21_V_per_m2": 2.9, "asymmetry": 0.05, "isotope": "2H", "quadrupole_coupling_size_MHz": 0.201, "highest_NQR_line_MHz": 0.153}, "H7": {"Vzz_1e21_V_per_m2": 2.79, "asymmetry": 0.06, "isotope": "2H", "quadrupole_coupling_size_MHz": 0.193, "highest_NQR_line_MHz": 0.148}, "H8": {"Vzz_1e21_V_per_m2": 2.85, "asymmetry": 0.07, "isotope": "2H", "quadrupole_coupling_size_MHz": 0.197, "highest_NQR_line_MHz": 0.151}, "H9": {"Vzz_1e21_V_per_m2": 2.82, "asymmetry": 0.05, "isotope": "2H", "quadrupole_coupling_size_MHz": 0.195, "highest_NQR_line_MHz": 0.149}, "H10": {"Vzz_1e21_V_per_m2": 2.81, "asymmetry": 0.07, "isotope": "2H", "quadrupole_coupling_size_MHz": 0.194, "highest_NQR_line_MHz": 0.149}, "H11": {"Vzz_1e21_V_per_m2": 2.88, "asymmetry": 0.07, "isotope": "2H", "quadrupole_coupling_size_MHz": 0.199, "highest_NQR_line_MHz": 0.152}, "H12": {"Vzz_1e21_V_per_m2": 2.77, "asymmetry": 0.01, "isotope": "2H", "quadrupole_coupling_size_MHz": 0.192, "highest_NQR_line_MHz": 0.144}, "H13": {"Vzz_1e21_V_per_m2": 2.78, "asymmetry": 0.03, "isotope": "2H", "quadrupole_coupling_size_MHz": 0.192, "highest_NQR_line_MHz": 0.145}, "H14": {"Vzz_1e21_V_per_m2": 1.89, "asymmetry": 0.2, "isotope": "2H", "quadrupole_coupling_size_MHz": 0.13, "highest_NQR_line_MHz": 0.104}, "H15": {"Vzz_1e21_V_per_m2": 2.83, "asymmetry": 0.04, "isotope": "2H", "quadrupole_coupling_size_MHz": 0.195, "highest_NQR_line_MHz": 0.148}, "O1": {"Vzz_1e21_V_per_m2": 26.0, "asymmetry": 0.46, "isotope": "17O", "quadrupole_coupling_size_MHz": 16.1, "highest_NQR_line_MHz": 4.66}, "O2": {"Vzz_1e21_V_per_m2": -14.7, "asymmetry": 0.13, "isotope": "17O", "quadrupole_coupling_size_MHz": 9.09, "highest_NQR_line_MHz": 2.72}, "O3": {"Vzz_1e21_V_per_m2": 12.2, "asymmetry": 0.19, "isotope": "17O", "quadrupole_coupling_size_MHz": 7.58, "highest_NQR_line_MHz": 2.26}, "N": {"Vzz_1e21_V_per_m2": 4.31, "asymmetry": 0.44, "Vzz_axis": "towards a neighbouring O", "isotope": "14N", "quadrupole_coupling_size_MHz": 2.13, "highest_NQR_line_MHz": 1.83}}}, "structure": {"cell": {"a": 7.779, "b": 8.216, "c": 12.362, "alpha": 106.58, "beta": 89.87, "gamma": 118.26}, "sites": [["C", "2i", 0.0014, 0.0507, 0.3455], ["C", "2i", 0.0685, 0.3388, 0.5501], ["C", "2i", 0.1067, 0.7486, 0.5244], ["C", "2i", 0.1399, 0.8908, 0.6287], ["C", "2i", 0.175, 0.1376, 0.4208], ["C", "2i", 0.169, 0.4365, 0.2333], ["C", "2i", 0.1745, 0.2837, 0.148], ["C", "2i", 0.2129, 0.2851, 0.5234], ["C", "2i", 0.1958, 0.6014, 0.2116], ["C", "2i", 0.2073, 0.2974, 0.041], ["C", "2i", 0.2288, 0.6159, 0.1024], ["C", "2i", 0.2361, 0.4646, 0.0151], ["C", "2i", 0.2742, 0.4864, 0.9071], ["C", "2i", 0.2872, 0.7968, 0.9746], ["C", "2i", 0.2981, 0.6517, 0.8878], ["C", "2i", 0.314, 0.9732, 0.7163], ["C", "2i", 0.4035, 0.3816, 0.6026], ["H", "2i", -0.0233, 0.9403, 0.2648], ["H", "2i", 0.0957, 0.4529, 0.6297], ["H", "2i", 0.1433, 0.4231, 0.3174], ["H", "2i", 0.1555, 0.1558, 0.1667], ["H", "2i", 0.191, 0.7195, 0.276], ["H", "2i", 0.2165, 0.7038, 0.5038], ["H", "2i", 0.2138, 0.1826, 0.9742], ["H", "2i", 0.2848, 0.0928, 0.3998], ["H", "2i", 0.2856, 0.3724, 0.8425], ["H", "2i", 0.3052, 0.9301, 0.9644], ["H", "2i", 0.3282, 0.6759, 0.8066], ["H", "2i", 0.3858, 0.3188, 0.6717], ["H", "2i", 0.459, 0.5381, 0.6421], ["H", "2i", 0.4418, 0.0224, 0.25], ["H", "2i", 0.5164, 0.362, 0.5575], ["O", "2i", 0.2581, 0.9249, 0.1597], ["O", "2i", 0.3382, 0.0883, 0.8109], ["O", "2i", 0.4402, 0.9089, 0.685], ["N", "2i", 0.2575, 0.7811, 0.0785]], "relaxed_in": "r²SCAN+rVV10", "starting_structure": "a measured one from the Crystallography Open Database"}, "ground_state": {"method": "r²SCAN+rVV10", "program": "dft", "energy_above_hull_meV_per_atom": 209, "magnetic_order": "none"}, "notes_on_the_results": {"notes": ["By Löwdin's projections, N's p orbital along the axis of Vzz holds 1.03 electrons, and the two across it 1.27 each on average. These counts move charge from anions to cations, so they compare only between sites with like neighbours, and to about 0.03 electron. In our tests such counts followed large changes of a gradient, but not always those of about 10%.", "Where the asymmetry is near 1, Vzz's sign and axis say little.", "The remaining notes are on the crystal's structure and ground state.", "Its volume ends 8% smaller than in the measured structure from which it began. The calculation leaves out thermal and zero-point expansion."]}, "run_times": {"this_property": ["r²SCAN+rVV10 single point with electric field gradients (72 atoms, 75 k-points): 44 s on 16 vCPUs (Intel Xeon).", "r²SCAN+rVV10 single point (72 atoms, 75 k-points): 34 s on 16 vCPUs (AMD EPYC).", "Together these used 21 vCPU-minutes."]}}